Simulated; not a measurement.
{"formula": "Mo2SeS3", "space_group": "P3m1", "property": "point defect", "of": {"defect": "Se on Mo's site", "site": ["Mo", "1b", "1/3", "2/3", 0.4899]}, "method": {"name": "HSE06 supercell at one k-point, with the atoms held where r²SCAN+rVV10 left them after a search in PBEsol, and corrected for its size", "program": "VASP 6.6.1, with our DFT code for the band gap and the permittivities, and pydefect 0.10.1 for the correction", "known_error": "This sort of defect wasn't checked systematically, but donors' levels deeper than 0.1 eV were 0.3 eV from measured ones on average, and anion vacancies' 0.5 eV."}, "notes": ["Charges from +2 to −2 were calculated, in a supercell of 54 atoms whose images lie 9.6 Å apart. There, at one mean-value k-point, away from Γ, VASP relaxed 18 defect structures with PBEsol, and then, with r²SCAN+rVV10, the best at each charge that the defect held. A relaxation stops, often at its first step in the second functional, once it is predicted to gain under 4 meV more in the first or 8 meV in the second, and that gain is counted. One that runs out of steps may have up to 50 meV left. The size correction (after Kumagai and Oba) uses a static permittivity of 6.1 to 15.4 by axis. Of two sites it is on the one that is lowest at a charge of +2, by 0.11 eV in PBEsol. Its other charges were started only there, and on another site its levels may differ.", "Only the nearest neighbours are listed, so longer bonds may be left out."], "caution": "Some of these results are doubtful; see the notes after them.", "structure": {"cell": {"a": 3.205, "c": 12.595}, "sites": [["Mo", "1a", 0, 0, 0], ["Mo", "1b", "1/3", "2/3", 0.4899], ["Se", "1a", 0, 0, 0.6252], ["S", "1a", 0, 0, 0.3682], ["S", "1b", "1/3", "2/3", 0.1228], ["S", "1b", "1/3", "2/3", 0.8773]], "relaxed_in": "r²SCAN+rVV10", "starting_structure": "a calculated one from the Materials Project"}, "values": {"host_band_gap_eV": 1.17, "stable_charges": [1, 0, -1], "transition_levels": [{"charges": "+1/0", "above_valence_band_eV": 0.06, "below_conduction_band_eV": 1.11}, {"charges": "0/-1", "above_valence_band_eV": 0.83, "below_conduction_band_eV": 0.34}]}, "ground_state": {"method": "r²SCAN+rVV10", "program": "our DFT code", "energy_above_hull_meV_per_atom": 7, "magnetic_order": "none"}, "notes_on_the_results": {"notes": ["VASP then ran HSE06 on four of the defect's structures and on the perfect cell, with the atoms held. Those are the states that were stable in r²SCAN or might become so, and the hybrid hasn't tested any other charge. The valence-band top is the perfect cell's highest level, moved by r²SCAN's step from its k-point to the true top, and the gap of 1.2 eV is HSE06's by our DFT code.", "As the Fermi level rises through the gap, the defect's charge goes from +1 to 0, then −1. (+1/0) lies 0.06 eV above the valence-band top and 1.11 eV below the conduction-band bottom. (0/−1) lies 0.83 eV above the valence-band top and 0.34 eV below the conduction-band bottom.", "Counting from the valence-band top, the study from r²SCAN+rVV10's energies, in the same gap, has (+1/0) at 0.11 eV; (0/−1) at 0.77 eV.", "At a charge of +1, with one unpaired electron and 61% of the atoms' spin on three Mo, it has 3 S at 2.34 to 2.79 Å, 2 Se at 2.53 Å and 2 Mo at 2.70 Å, where Mo had 3 S at 2.40 Å and 3 Se at 2.52 Å, and lies 0.7 Å off the site. At a charge of 0, it has 3 S at 2.37 to 2.80 Å, 2 Se at 2.52 Å and 2 Mo at 2.70 Å, where Mo had 3 S at 2.40 Å and 3 Se at 2.52 Å, and lies 0.7 Å off the site. At a charge of −1, with one unpaired electron and 66% of the atoms' spin on two Mo, it has 2 S at 2.36 Å, 2 Se at 2.53 Å and 2 Mo at 2.72 Å, where Mo had 3 S at 2.40 Å and 3 Se at 2.52 Å, and lies 0.6 Å off the site.", "The level (+1/0) lies so near the valence-band top that the charge +1 may not be stable.", "The remaining notes are on the crystal's structure and ground state.", "An estimate puts this formula's other structure higher. It rests on a stored DFT result in our DFT code's r²SCAN, shifted by a fit to the scale of our DFT code's r²SCAN+rVV10. Only the shift depends on a structure that a learned potential relaxed.", "At its size, the gap in r²SCAN+rVV10 is typically 20 to 40% too narrow, by our tests, and can be under half the real one."]}, "run_times": {"this_property": ["Our DFT code, r²SCAN single point, 2 runs (6 atoms): 5 s (98 k-points) and 9 s (432 k-points) on 4 vCPUs (Intel Xeon).", "Our DFT code, r²SCAN single point with band energies, 3 runs (6 atoms, 225 k-points): from 6 s (bands at 4 k-points) to 17 s (bands at 179 k-points) on 4 vCPUs, summing to 31 s.", "Our DFT code, HSE06 single point with band energies (6 atoms, 225 k-points, bands at 2 k-points): 55 s on 16 vCPUs (AMD EPYC).", "Our DFT code, HSE06 single point (6 atoms, 225 k-points): 40 s on 16 vCPUs (AMD EPYC).", "Our DFT code, r²SCAN DFPT Γ-point phonons, permittivity and Born charges with their ground state (6 atoms, 225 k-points, 225-point k-mesh for the density and further k-points of its own for the field's response): 19 s on 16 vCPUs (AMD EPYC).", "pydefect, finite-size charge corrections, 19 runs: 2 to 3 s each on 4 vCPUs (AMD EPYC), summing to 44 s.", "Its runs, timed or not, include those on the perfect crystal, and the semilocal search for the defect's structures."]}}